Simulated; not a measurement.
{"formula": "Cs2SnSe4", "space_group": "C2/m", "property": "Bader charges", "method": {"name": "r²SCAN+rVV10, with Bader's analysis of the density", "program": "our DFT code", "known_error": "In our tests on over 100 crystals, our DFT code's and VASP's mean charges of an element differed by 0.01 e in the median, and by about 0.3 e at most, in perchlorates, where our DFT code's match a calculation with all the electrons."}, "notes": ["Sites are numbered by element in the order of the structure's list, and are given only where an element's atoms differ by 0.05 e or more.", "A Bader charge is not an oxidation state: in a salt it's usually smaller, and in an alloy it also counts how the atoms share the space.", "Our own script averages the atoms' charges, and gives any maximum of the density on a bond between two like atoms of a non-metal or metalloid to those atoms.", "The values leave out spin–orbit coupling.", "The remaining notes are on the crystal's structure and ground state.", "The gap in r²SCAN+rVV10 is typically 20 to 30% too narrow, by our tests."], "caution": "The crystal's structure or ground state is in some doubt; see the notes after the results.", "structure": {"cell": {"a": 15.666, "b": 7.738, "c": 10.247, "beta": 122.05}, "sites": [["Cs", "4i", 0.0901, 0, 0.3552], ["Cs", "4i", 0.3418, 0, 0.2109], ["Sn", "4i", 0.3381, 0, 0.7912], ["Se", "4i", 0.172, 0, 0.7657], ["Se", "4i", 0.3739, 0, 0.585], ["Se", "8j", 0.0827, 0.2373, 0.0241]], "relaxed_in": "r²SCAN+rVV10", "starting_structure": "a calculated one from the Open Quantum Materials Database"}, "values": {"mean_charges_e": {"Cs": 0.81, "Sn": 1.24, "Se": -0.71}, "charges_of_unlike_sites_e": {"Se1": -0.97, "Se2": -0.96, "Se3": -0.47}, "mean_basin_volumes_Å3": {"Cs": 39.9, "Sn": 21.5, "Se": 39.7}}, "ground_state": {"method": "r²SCAN+rVV10", "program": "our DFT code", "energy_above_hull_meV_per_atom": 10, "magnetic_order": "none"}, "notes_on_the_results": {"notes": ["The remaining notes are on the crystal's structure and ground state.", "Learned potentials relaxed some other structures of this formula and put them higher, and DFT didn't calculate them, so one may still be lower."]}, "run_times": {"this_property": ["Our DFT code, r²SCAN+rVV10 single point with Bader charges (14 atoms, 100 k-points): 10 s on 16 vCPUs (AMD EPYC)."]}}